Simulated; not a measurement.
{"formula": "MgMnS2", "space_group": "R3m", "property": "refractive index and optical absorption", "method": {"name": "r²SCAN by independent particles, moved to HSE06's gap, without excitons, local fields, phonons or spin–orbit coupling", "program": "dft", "known_error": "We have no test on magnets, and in our tests on 54 other crystals with direct gaps over 1.2 eV, it missed the refractive index measured below the gap by 3% on average."}, "notes": ["In a magnet one shift for all transitions is crude, and those within an ion's own shell, which colour many such crystals, are missing. Its magnetic order, with its orbitals, has less symmetry than the given structure, and so adds to any difference between polarisations. Domains, or warmth, would average that part out.", "The onsets share the error of HSE06's gap. In our tests on eight chalcogenides of divalent manganese, HSE06 missed the measured gap by 0.3 eV on average, and was about 1 eV too narrow in the one oxide.", "The remaining notes are on the crystal's structure and ground state.", "r²SCAN can choose the wrong magnetic order, or give one to a crystal that really has none."], "caution": "Some of these results are doubtful; see the notes after them.", "values": {"refractive_index_at_long_wavelengths": 2.08, "electronic_permittivity": 4.34, "refractive_index_at_589_nm": 2.16, "refractive_index_at_589_nm_by_polarisation": {"across c": 2.18, "along c": 2.12}, "birefringence_at_long_wavelengths": 0.05, "birefringence_at_589_nm": 0.068, "abbe_number": 20, "onset_of_direct_absorption_at_1_per_μm_eV": 3.92, "onset_above_band_gap_eV": 0.3, "onset_of_direct_absorption_at_10_per_μm_eV": 4.25, "direct_absorption_at_589_nm_per_μm": 0, "efficiency_of_an_ideal_solar_cell_0.5_μm_thick_by_direct_absorption_percent": 0.1}, "structure": {"cell": {"a": 3.968, "c": 19.458}, "sites": [["Mg", "3a", 0, 0, 0], ["Mn", "3a", 0, 0, 0.5], ["S", "3a", 0, 0, 0.3757], ["S", "3a", 0, 0, 0.8737]], "relaxed_in": "r²SCAN", "starting_structure": "a calculated one from the Alexandria database"}, "ground_state": {"method": "r²SCAN", "program": "dft", "energy_above_hull_meV_per_atom": 27, "magnetic_order": "antiferromagnetic"}, "notes_on_the_results": {"notes": ["Every transition is moved up by 1.13 eV, which makes the least direct gap 3.66 eV, as in HSE06. The band gap in HSE06 is 3.62 eV, and without phonons nothing is absorbed between the two.", "The transition across r²SCAN's least direct gap is forbidden or nearly so: its Kane energy 2|p|²/m is under 0.01 eV. The first transition at that point whose mean Kane energy is 1 eV or more lies 0.62 eV higher.", "Some polarisation reaches 1 per μm at 3.83 eV, and at 4.05 eV all of them do, a spread of 0.22 eV. By axis, it is first reached at 3.90 eV across c and 4.05 eV along c.", "Up to 11 eV, the mean ε₂, smoothed by 0.1 eV, has peaks of 3.3 at 4.6 eV, 4.9 at 6.7 eV and 6.5 at 9.6 eV.", "The order of its spins splits polarisations that the given structure makes alike, so the spread of the onsets is unsure, and the birefringence may owe something to that order.", "The remaining notes are on the crystal's structure and ground state.", "A non-collinear magnetic order, of which none was calculated, is likely to be lower.", "In its magnetic order, a distortion shifts atoms by up to 0.02 Å, which is averaged out in the structure that is given.", "Without a U, the gap in r²SCAN of a compound with moments on an open d shell can be several times too narrow."]}, "run_times": {"this_property": ["HSE06 single point with band energies (16 atoms, 3×3×3 k-mesh, bands at 7 k-points, spin-polarised): 78 s on 16 vCPUs (AMD EPYC).", "r²SCAN single point with independent-particle optics, 2 runs (16 atoms, 128 k-points, spin-polarised): 33 s (1 k-point for the optics, 51 empty bands) and 14 min (87 empty bands, k·p interpolation between the k-points) on 16 vCPUs (AMD EPYC).", "Together these used 4.3 vCPU-hours."]}}